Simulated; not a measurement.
{"formula": "TaNi3Pt4", "space_group": "I4/mmm", "property": "surface energy and work function", "of": {"face": "(0 0 1)", "terminations": ["Ni, with Ni at 0.10 Å beneath it as cut", "2 Pt, with TaNi at 1.88 Å beneath it as cut"]}, "method": {"name": "r²SCAN on a slab", "program": "dft", "known_error": "In our r²SCAN tests on four faces of Fe and Ni, work functions were 0.25 to 1.0 eV too low, and Fe's mean surface energy matched measurement; other magnets' are untested."}, "notes": ["Those differ slightly, which adds to the error of any difference between the runs, and can by itself fail a check.", "The slab was started in the crystal's magnetic order, and no other was tried at the face.", "The surface stress is rough: in our test on one face of a metal, it went from 0.8 to 1.9 N/m with the mesh and the thickness.", "The moments are sizes, for each element's outermost atoms, however deep those lie. Each is within a sphere whose radius is about 0.4 of its atom's shortest bond, so a change in that bond at the face changes the value by that alone.", "The cut breaks 53.5 Ni–Pt (2.62 to 2.69 Å) bonds per nm², for the two new faces together.", "The slab's two sides differ, so its energy and stress are their means, and any pair of numbers is in the order of the terminations.", "The slab is bare and stoichiometric. A learned potential (PET-OMat) chose its cut and starting positions, from which r²SCAN relaxed it, with its middle held. A reconstruction may have been missed, and no other thickness was tried.", "The values leave out spin–orbit coupling.", "The remaining notes are on the crystal's structure and ground state.", "r²SCAN can give a metal moments that are too large, or that the real one lacks, and can choose the wrong order."], "caution": "The crystal's structure or ground state is in some doubt; see the notes after the results.", "structure": {"cell": {"a": 3.867, "c": 14.806}, "sites": [["Ta", "2a", 0, 0, 0], ["Ni", "2b", 0, 0, 0.5], ["Ni", "4e", 0, 0, 0.2535], ["Pt", "8g", 0, 0.5, 0.1267]], "relaxed_in": "r²SCAN", "starting_structure": "a calculated one from the Alexandria database", "slab": {"atoms": 32, "thickness_A": 14.8, "surface_cell": {"a": 5.45, "b": 5.48, "gamma": 90.0}}}, "values": {"mean_surface_energy_J_per_m2": 2.02, "work_function_eV": [4.53, 4.85], "mean_tensile_surface_stress_averaged_over_directions_N_per_m": 0.9, "outer_atoms_move_out_from_slab_middle_A": [{"Ni": -0.06}, {"Pt": -0.07}], "moment_within_spheres_of_topmost_atoms_μB": [{"Ni": 1.06}, {"Ni": 0.48}], "their_moment_within_spheres_in_the_crystal_μB": [{"Ni": 0.83}, {"Ni": 0.32}]}, "ground_state": {"method": "r²SCAN", "program": "dft", "energy_above_hull_meV_per_atom": 29, "magnetic_order": "antiferromagnetic", "kind_of_order_is_decided_in_this_method": false}, "notes_on_the_results": {"notes": ["The remaining notes are on the crystal's structure and ground state.", "The magnetic order is undecided, since the lowest states are too close to rank with confidence.", "In its magnetic order, a distortion strains the crystal by up to 0.3%, which is averaged out in the structure that is given."]}, "run_times": {"this_property": ["The learned potential PET-OMat, first guess at the structure, which DFT may not use (16 atoms): 8 s on 4 vCPUs (Intel Xeon).", "The learned potential PET-OMat, screening and relaxations of candidate slabs, 3 runs (at most 96 atoms): from 45 s (1 face) to 3.6 min (13 faces) on 16 vCPUs (AMD EPYC), summing to 5.2 min.", "r²SCAN relaxation in a fixed cell (48 atoms, 28 k-points, spin-polarised, cell with vacuum, 5 steps): 15 min on 16 vCPUs (AMD EPYC).", "r²SCAN relaxation in a fixed cell (32 atoms, 49 k-points, spin-polarised, cell with vacuum, 4 steps): 7 s on one H100 GPU.", "r²SCAN single point, 3 runs (spin-polarised): from 79 s (16 atoms, 900 k-points) to 7.1 min (48 atoms, 60 k-points, cell with vacuum) on 16 vCPUs (AMD EPYC), summing to 11 min.", "r²SCAN single point (32 atoms, 100 k-points, spin-polarised, cell with vacuum): 9 s on one H100 GPU.", "r²SCAN relaxation in a fixed cell, with its SCF unconverged (48 atoms, 25 k-points, spin-polarised, cell with vacuum): 71 min on 16 vCPUs (Intel Xeon).", "r²SCAN relaxation in a fixed cell (48 atoms, 25 k-points, spin-polarised, cell with vacuum, 5 steps): 2.3 h on 32 vCPUs (Intel Xeon).", "r²SCAN single point, 3 runs (spin-polarised): from 2.1 min (16 atoms, 882 k-points) to 5.6 min (48 atoms, 49 k-points, cell with vacuum) on 16 vCPUs, summing to 12 min.", "r²SCAN relaxation in a fixed cell (48 atoms, 25 k-points, spin-polarised, cell with vacuum, 5 steps): 10 min on 16 vCPUs (Intel Xeon).", "Together these used 106 vCPU-hours and 16 s of an H100.", "These runs were for 4 cuts of its faces together."]}}